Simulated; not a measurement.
{"formula": "Rb2FeCl2F2", "space_group": "C2/m", "property": "band gap", "method": {"name": "HSE06, without phonons or spin–orbit coupling", "program": "dft", "known_error": "In our tests on 44 magnetic insulators of 3d metals, HSE06 missed the measured gap, mostly an edge of absorption, by 0.7 eV on average, and was usually too wide."}, "notes": ["The least direct gap is taken within one spin.", "Excitations within a partly filled d shell can absorb light far below this gap.", "Coordinates of k are in the reciprocal axes of the conventional cell.", "The remaining notes are on the crystal's structure and ground state.", "r²SCAN+U can choose the wrong magnetic order, or give one to a crystal that really has none."], "caution": "The crystal's structure or ground state is in some doubt; see the notes after the results.", "structure": {"cell": {"a": 12.793, "b": 3.963, "c": 7.332, "beta": 119.99}, "sites": [["Rb", "4i", 0.1779, 0, 0.7059], ["Fe", "2a", 0, 0, 0], ["Cl", "4i", 0.4562, 0, 0.7285], ["F", "4i", 0.1659, 0, 0.0723]], "relaxed_in": "r²SCAN+U (U = 2.5 eV on Fe)", "starting_structure": "a calculated one from the Alexandria database"}, "values": {"band_gap_eV": 4.19, "gap_type": "indirect", "valence_top_at": "zone-boundary point k = (0.5, 0.5, −0.5)", "conduction_bottom_at": "Γ", "least_direct_gap_eV": 4.41, "least_direct_gap_at": "Γ", "sizes_of_the_largest_moments_within_atomic_spheres_μB": {"Fe": 3.33}}, "ground_state": {"method": "r²SCAN+U", "program": "dft", "energy_above_hull_meV_per_atom": 15, "band_gap_eV": 3.73, "magnetic_order": "ferromagnetic", "kind_of_order_is_decided_in_this_method": false}, "notes_on_the_results": {"notes": ["Both edges belong to the minority spin.", "The remaining notes are on the crystal's structure and ground state.", "The magnetic order is undecided, since the lowest states are too close to rank with confidence.", "The gap depends on the order: in r²SCAN+U and on the same k-points, another state, with opposed spins and no net moment, has a gap that is 0.06 eV wider."]}, "run_times": {"this_property": ["HSE06 single point with band energies, 2 runs (7 atoms, 36 k-points, bands at 7 k-points, spin-polarised): 22 s each on 16 vCPUs (Intel Xeon).", "PBEsol+U single point, 2 runs (7 atoms, 24 k-points, spin-polarised): 4 to 11 s each on 4 vCPUs (Intel Xeon).", "PBEsol+U search for the lowest filling of the orbitals (7 atoms, 24 k-points, spin-polarised, light settings): 32 s on 4 vCPUs (Intel Xeon).", "Together these used 15 vCPU-minutes."]}}